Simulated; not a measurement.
{"material": "Al on CdTe(001)", "family": "semiconductors under one contact", "design": {"semiconductor": "CdTe", "face": "(001)", "contact": "Al"}, "name": "Al on CdTe(001)", "semiconductor": "CdTe", "semiconductor_face": "(001)", "contact": "Al", "contact_structure": "fcc", "contact_space_group": "Fm-3m", "spin": "none, so any magnetic order is left out", "terminating_element": null, "segregated_element": null, "method": "Periodic cells of alternating semiconductor and contact, each with two interfaces and its own orientation of the contact, which takes the strain. The learned potential PET-MAD chose each cell's endings and arrangement. Our DFT code then relaxed all but the semiconductor's middle in r²SCAN (PAW, 480 eV). A barrier joins r²SCAN's Fermi level to the bulk's HSE06 band edges through the electrostatic potential in that middle, with spin–orbit coupling in the valence edge. It and the interface energy are means of the cell's two interfaces. The interface energy is against the bulk semiconductor and the strained contact, whose strain energy is the learned potential's, at the chemical potentials given, which are in the middle of any range that is left free, and against the pure element for any added atoms. That with no reservoir has each cell at the potentials that favour it least, of those that the two crystals allow. A relaxation has settled once its forces are under 0.12 eV/Å and the next step promises under 0.03 eV, or once they are under 0.35 eV/Å and two steps have gained under 0.03 eV.", "check_against_measurements": {"summary": "The calculated electron barriers were compared with 84 published values, for cleanly laid metals and a few silicides on 16 semiconductors, and their difference between two semiconductors under one contact was 0.42 eV off (root mean square), or 0.38 eV without two partly finished cases. Diamond, SiC, GaN and ZnO were then set aside, as their barriers had been 0.6 to 1.2 eV off in separate checks of changing the contact, and on the other eleven it was 0.30 eV off, against 0.58 eV for predicting none, with barriers that were 0.16 eV too low on average, and nearly 0.4 eV on ZnS, ZnTe and CdTe. The difference between two contacts on one III–V crystal was worse than predicting none, and so was that between two nitrides or other such compounds on Si or Ge. On Ge, counting a later comparison, six of the seven contacts that were calculated under 0.35 eV measure 0.49 to 0.60. The ordered alloys, InAs, GaSb, AlSb, AlP, BP, BAs, BeTe, CdSe, the polar faces of CdS, compound contacts on any of these but Si and Ge, hole barriers, interface energies and the effect of changing the face are unchecked.", "properties": {"electron barrier": {"bar": "missed, with an error in a change of 0.42 eV, against a bar of 0.40 and 1.50 for predicting no change, once two partly finished cases are counted", "least_change_taken_as_resolved": "0.45 eV"}}, "failed": {"a barrier's change between two contacts on one III–V crystal": "an error in a change of 0.22 eV, against a bar of 0.40 and 0.17 for predicting no change", "a barrier's change between two nitrides or other such compounds on Si or Ge": "an error in a change of 0.36 eV, against a bar of 0.40 and 0.26 for predicting no change"}}, "notes": ["with one cell, the barrier is that of the arrangement found, and another search could give a different one", "every interface is clean and at 0 K; the search lets the outer 3 to 4 Å of each crystal mix, which for a reactive metal can take up most or all of the contact, as that may be only 11 Å thick", "the search is short and can miss the lowest arrangement, and the barriers have no image lowering or band bending", "the k-mesh is shifted to leave out the zone's centre, so states at a band's very edge aren't sampled; a negative barrier means that the Fermi level lies in the band, and its size is rough", "VASP supplied the band edges' small steps from the k-mesh to the true extrema, and the spin–orbit shift"], "caution": "Some of these results are doubtful; see the notes after them.", "electron_barrier_eV": 0.11, "hole_barrier_eV": 1.13, "hse06_band_gap_eV": 1.24, "interface_energy_J_per_m2": 0.78, "interface_energy_with_no_reservoir_J_per_m2": 1.09, "values_are": "means over the cells", "cells_without_a_result": 0, "barrier_standard_error_eV": 0.23, "barrier_standard_error_is": "from the difference between a cell's two interfaces", "chemical_potentials_against_the_elements_eV": {"Cd": -0.57, "Te": -0.57, "Al": 0.0}, "cells": [{"contact_face": "(100)", "contact_strains_percent": [3.9, 3.9], "area_angstrom2": 43.0, "formula": "Al33Cd13Te16", "electron_barrier_eV": 0.11, "hole_barrier_eV": 1.13, "interface_energy_J_per_m2": 0.78, "rough_electron_barriers_at_the_semiconductors_upper_and_lower_faces_from_the_field_in_its_middle_eV": [0.34, -0.12], "k_mesh": [4, 4, 1], "largest_force_eV_per_angstrom": 0.109, "relaxation_settled": true, "thickest_mixed_layer_angstrom": 0.1, "contact_atoms": 33, "contact_atoms_over_3.6_angstrom_from_the_semiconductors": 26, "structure_from_the_learned_potential": {"lattice_angstrom": [[4.639, 4.639, 0.0], [-4.639, 4.639, 0.0], [-0.781, 3.632, 37.972]], "species": ["Al", "Al", "Al", "Al", "Al", "Al", "Al", "Al", "Te", "Te", "Cd", "Cd", "Te", "Te", "Cd", "Cd", "Te", "Te", "Cd", "Cd", "Te", "Te", "Cd", "Cd", "Te", "Te", "Cd", "Cd", "Te", "Te", "Cd", "Cd", "Te", "Te", "Cd", "Te", "Al", "Te", "Al", "Al", "Al", "Al", "Al", "Al", "Al", "Al", "Al", "Al", "Al", "Al", "Al", "Al", "Al", "Al", "Al", "Al", "Al", "Al", "Al", "Al", "Al", "Al"], "cartesian_positions_angstrom": [[1.566, 7.143, -15.354], [0.041, 1.36, -15.351], [0.751, 4.317, -15.318], [-1.964, 5.196, -15.356], [-1.076, 7.946, -15.265], [2.661, 5.364, -13.725], [-1.108, 3.303, -13.583], [1.732, 2.358, -13.36], [-2.329, 4.793, -11.6], [2.27, 4.305, -11.336], [-4.574, 4.576, -9.822], [-0.132, 4.735, -9.797], [-0.005, 2.324, -8.266], [0.026, 6.972, -8.125], [-2.251, 2.312, -6.518], [2.28, 2.326, -6.539], [-2.32, 4.639, -4.92], [2.32, 4.639, -4.92], [4.639, 4.639, -3.28], [0.0, 4.639, -3.28], [0.0, 2.32, -1.64], [0.0, 6.959, -1.64], [2.32, 6.959, 0.0], [2.32, 2.32, 0.0], [-2.32, 4.639, 1.64], [2.32, 4.639, 1.64], [4.639, 4.639, 3.28], [0.0, 4.639, 3.28], [0.0, 2.32, 4.92], [0.0, 6.959, 4.92], [2.302, 6.786, 6.542], [2.306, 2.385, 6.563], [2.716, 4.602, 8.227], [-2.47, 4.626, 8.206], [0.175, 4.698, 9.162], [-0.243, 2.195, 10.852], [-2.616, 5.379, 10.825], [-0.42, 6.942, 10.956], [0.896, 5.984, 13.113], [3.692, 5.137, 13.102], [-2.788, 4.146, 13.127], [0.021, 3.317, 13.261], [-0.015, 7.858, 14.928], [0.977, 1.415, 14.946], [-0.982, 5.213, 14.961], [1.954, 4.1, 14.952], [-1.857, 2.322, 14.975], [0.008, 3.304, 16.84], [3.78, 5.121, 16.864], [-1.836, 6.974, 16.928], [-2.799, 4.159, 16.869], [0.95, 6.013, 16.867], [-1.832, 2.331, 18.762], [1.872, 4.189, 18.804], [0.955, 1.394, 18.789], [0.028, 7.906, 18.826], [-0.914, 5.117, 18.811], [0.988, 6.112, 20.717], [0.029, 3.256, 20.657], [3.695, 5.096, 20.7], [-1.849, 6.914, 20.758], [-2.748, 4.207, 20.763]]}, "structure_relaxed_in_r2scan": {"lattice_angstrom": [[4.639, 4.639, 0.0], [-4.639, 4.639, 0.0], [-0.842, 3.681, 38.152]], "species": ["Al", "Al", "Al", "Al", "Al", "Al", "Al", "Al", "Te", "Te", "Cd", "Cd", "Te", "Te", "Cd", "Cd", "Te", "Te", "Cd", "Cd", "Te", "Te", "Cd", "Cd", "Te", "Te", "Cd", "Cd", "Te", "Te", "Cd", "Cd", "Te", "Te", "Cd", "Te", "Al", "Te", "Al", "Al", "Al", "Al", "Al", "Al", "Al", "Al", "Al", "Al", "Al", "Al", "Al", "Al", "Al", "Al", "Al", "Al", "Al", "Al", "Al", "Al", "Al", "Al"], "cartesian_positions_angstrom": [[1.521, 7.167, -15.296], [0.05, 1.202, -15.353], [0.777, 4.354, -15.348], [-1.959, 5.18, -15.362], [-1.1, 7.897, -15.173], [2.648, 5.373, -13.661], [-1.039, 3.262, -13.577], [1.667, 2.368, -13.334], [-2.322, 4.806, -11.631], [2.269, 4.313, -11.295], [-4.558, 4.608, -9.844], [-0.147, 4.784, -9.813], [-0.008, 2.351, -8.269], [0.03, 7.009, -8.12], [-2.25, 2.31, -6.537], [2.278, 2.327, -6.563], [-2.32, 4.639, -4.92], [2.32, 4.639, -4.92], [4.639, 4.639, -3.28], [0.0, 4.639, -3.28], [0.0, 2.32, -1.64], [0.0, 6.959, -1.64], [2.32, 6.959, 0.0], [2.32, 2.32, 0.0], [-2.32, 4.639, 1.64], [2.32, 4.639, 1.64], [4.639, 4.639, 3.28], [0.0, 4.639, 3.28], [0.0, 2.32, 4.92], [0.0, 6.959, 4.92], [2.301, 6.788, 6.542], [2.301, 2.375, 6.571], [2.746, 4.6, 8.196], [-2.424, 4.62, 8.17], [0.218, 4.734, 9.154], [-0.188, 2.214, 10.798], [-2.589, 5.372, 10.792], [-0.402, 6.96, 10.927], [0.921, 5.998, 13.067], [3.642, 5.078, 13.032], [-2.79, 4.158, 13.089], [0.069, 3.328, 13.191], [-0.038, 7.861, 14.915], [0.97, 1.402, 14.921], [-0.994, 5.197, 14.919], [1.951, 4.063, 14.964], [-1.835, 2.326, 14.991], [0.006, 3.283, 16.865], [3.77, 5.102, 16.87], [-1.841, 6.939, 16.937], [-2.8, 4.155, 16.91], [0.927, 6.02, 16.872], [-1.862, 2.334, 18.82], [1.868, 4.186, 18.862], [0.944, 1.395, 18.842], [-0.009, 7.895, 18.879], [-0.906, 5.118, 18.863], [0.956, 6.088, 20.794], [-0.003, 3.231, 20.728], [3.705, 5.13, 20.783], [-1.856, 6.891, 20.847], [-2.753, 4.181, 20.79]]}}], "notes_on_the_results": {"notes": ["in cell 1 the two interfaces together are rich in the semiconductor's anions, as the search could choose among a face's endings and add atoms; a real contact with fewer to draw on could have another barrier", "at electron barriers under 0.12 eV the Fermi level is inside r²SCAN's own conduction band, whose electrons may hold the barrier up", "the search could add or remove atoms at the chemical potentials given, as if from a reservoir, and the interface energy includes what that gained; had the two crystals been their only source, with pure elements left over, the same cells would give 1.09 J/m², or less if those elements reacted in turn", "the calculated gap is 0.2 to 0.4 eV narrower than the measured one"]}, "run_times": ["structure search with the learned potential PET-MAD (62 atoms): 478 s on 16 vCPUs (AMD EPYC).", "r²SCAN relaxation in our DFT code (62 atoms): 39 s on 16 vCPUs (AMD EPYC).", "r²SCAN single point in our DFT code (62 atoms): 107 s on 16 vCPUs (AMD EPYC)."]}